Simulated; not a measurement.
{"series": "Exchange of hydroxide, oxide or water for L, with a charge of 0, to give Ge(IV) with 2 × L, at a net charge of −2", "what_changes": "the ligand L", "about": "These values are gathered from the members' own records, and the series may have further members that aren't given here. A pair of members is compared in the methods that have both. The methods disagree on it if two put it in opposite orders, each by more than any stated margin, and it's otherwise too close to tell if one is within that margin. Signs are counted likewise. A percentage is null where the mean size is within the margin. Agreement between methods doesn't show that they're right.", "quantities": [{"quantity": "log₁₀ K of exchange, with 12 outer waters", "methods_and_checks": ["Single points in def2-TZVPD and SMD water, with any CCSD(T) in a local approximation (DLPNO) and near its basis limit, on B3LYP-D4's structures and vibrations of the lowest forms that a learned potential proposed, at 25 °C. Any CCSD(T) has ωB97M-V's outer waters. All methods share their arrangements, which scatter by about 6 kJ/mol a solute, so small differences between members may be chance. We found too few measured constants of this sort to check it. As a rough guide, this is the check of our binding constants. Against 553 binding constants that were measured, or follow from measured constants, ωB97M-V's values with 12 outer waters were 2.5 powers of ten off on average (50% of their mean size), with a mean error of +1.8."], "members": [{"member": "acetate, as C₂H₄O₂", "note": "[Ge(C₂H₃O₂)(OH)₅]²⁻ + C₂H₄O₂ ⇌ [Ge(C₂H₃O₂)₂(OH)₄]²⁻ + H₂O.", "ωB97M-V": 2.0, "PBE0-D3(BJ)": 1.5, "r²SCAN-D4": 1.3, "CCSD(T)": 2.2}, {"member": "catecholate, as C₆H₆O₂", "note": "[Ge(C₆H₄O₂)(OH)₄]²⁻ + C₆H₆O₂ ⇌ [Ge(C₆H₄O₂)₂(OH)₂]²⁻ + 2 H₂O.", "ωB97M-V": 6.9, "PBE0-D3(BJ)": 8.6, "r²SCAN-D4": 6.9}, {"member": "fluoride, as HF", "note": "[GeF(OH)₅]²⁻ + HF ⇌ [GeF₂(OH)₄]²⁻ + H₂O.", "ωB97M-V": 6.2, "PBE0-D3(BJ)": 5.8, "r²SCAN-D4": 4.7, "CCSD(T)": 5.6}, {"member": "glycinate, as C₂H₅NO₂", "note": "[Ge(C₂H₄NO₂)(OH)₅]²⁻ + C₂H₅NO₂ ⇌ [Ge(C₂H₄NO₂)₂(OH)₄]²⁻ + H₂O.", "ωB97M-V": -2.0, "PBE0-D3(BJ)": -2.0, "r²SCAN-D4": -3.8}, {"member": "malonate, as C₃H₄O₄", "note": "[Ge(C₃H₂O₄)(OH)₄]²⁻ + C₃H₄O₄ ⇌ [Ge(C₃H₂O₄)₂(OH)₂]²⁻ + 2 H₂O. Its record lists a doubt.", "ωB97M-V": 8.4, "PBE0-D3(BJ)": 8.5, "r²SCAN-D4": 8.7}, {"member": "oxalate, as C₂H₂O₄", "note": "[Ge(C₂O₄)(OH)₄]²⁻ + C₂H₂O₄ ⇌ [Ge(C₂O₄)₂(OH)₂]²⁻ + 2 H₂O.", "ωB97M-V": 11.5, "PBE0-D3(BJ)": 12.2, "r²SCAN-D4": 10.4, "CCSD(T)": 12.4}, {"member": "peroxide, as H₂O₂", "note": "[Ge(HO₂)(OH)₅]²⁻ + H₂O₂ ⇌ [Ge(HO₂)₂(OH)₄]²⁻ + H₂O.", "ωB97M-V": 2.3, "PBE0-D3(BJ)": 2.6, "r²SCAN-D4": 2.5, "CCSD(T)": 2.9}, {"member": "phosphate, as H₃PO₄", "note": "[Ge(HPO₄)(OH)₄]²⁻ + H₃PO₄ ⇌ [Ge(HPO₄)(H₂PO₄)(OH)₃(H₂O)]²⁻.", "ωB97M-V": 6.3, "PBE0-D3(BJ)": 4.1, "r²SCAN-D4": 5.3}, {"member": "silicate, as H₄SiO₄", "note": "[Ge(H₂SiO₄)(OH)₄]²⁻ + H₄SiO₄ ⇌ [Ge(H₃SiO₄)₂(OH)₄]²⁻.", "ωB97M-V": 2.5, "PBE0-D3(BJ)": 0.5, "r²SCAN-D4": 0.9}], "agreement": {"margin": 0.5, "all methods": {"on_each_member's_sign": {"agree": 8, "disagree": 0, "too_close_to_tell": 1}, "on_each_pair's_order": {"agree": 31, "disagree": 1, "too_close_to_tell": 4}}, "PBE0-D3(BJ) against ωB97M-V": {"on_each_member's_sign": {"agree": 8, "disagree": 0, "too_close_to_tell": 1}, "on_each_pair's_order": {"agree": 31, "disagree": 0, "too_close_to_tell": 5}, "mean_difference": -0.256, "mean_absolute_difference_as_percent_of_the_mean_size": 16.4, "mean_absolute_difference_in_changes_between_members_as_percent_of_their_mean_size": 29.9}, "r²SCAN-D4 against ωB97M-V": {"on_each_member's_sign": {"agree": 9, "disagree": 0}, "on_each_pair's_order": {"agree": 32, "disagree": 0, "too_close_to_tell": 4}, "mean_difference": -0.8, "mean_absolute_difference_as_percent_of_the_mean_size": 17.0, "mean_absolute_difference_in_changes_between_members_as_percent_of_their_mean_size": 20.0}, "CCSD(T) against ωB97M-V": {"on_each_member's_sign": {"agree": 4, "disagree": 0}, "on_each_pair's_order": {"agree": 5, "disagree": 0, "too_close_to_tell": 1}, "mean_difference": 0.275, "mean_absolute_difference_as_percent_of_the_mean_size": 10.5, "mean_absolute_difference_in_changes_between_members_as_percent_of_their_mean_size": 15.1}}}, {"quantity": "log₁₀ K of exchange, with no outer waters", "methods_and_checks": ["Single points in def2-TZVPD and SMD water, with any CCSD(T) in a local approximation (DLPNO) and near its basis limit, on B3LYP-D4's structures and vibrations of the lowest forms that a learned potential proposed, at 25 °C. Each species' form was chosen by ωB97M-V, allowing for outer waters, and so needn't be its lowest without them, or in another method. We found too few measured constants of this sort to check it. As a rough guide, this is the check of our binding constants. Against 553 binding constants that were measured, or follow from measured constants, ωB97M-V's values with no outer waters were 9.3 powers of ten off on average (185% of their mean size), with a mean error of +9.3."], "members": [{"member": "acetate, as C₂H₄O₂", "note": "[Ge(C₂H₃O₂)(OH)₅]²⁻ + C₂H₄O₂ ⇌ [Ge(C₂H₃O₂)₂(OH)₄]²⁻ + H₂O.", "ωB97M-V": 3.8, "PBE0-D3(BJ)": 4.1, "r²SCAN-D4": 4.1, "LC-ωPBE-D3(BJ)": 3.9, "CCSD(T)": 4.0}, {"member": "catecholate, as C₆H₆O₂", "note": "[Ge(C₆H₄O₂)(OH)₄]²⁻ + C₆H₆O₂ ⇌ [Ge(C₆H₄O₂)₂(OH)₂]²⁻ + 2 H₂O.", "ωB97M-V": 10.7, "PBE0-D3(BJ)": 11.4, "r²SCAN-D4": 11.2, "LC-ωPBE-D3(BJ)": 11.5}, {"member": "fluoride, as HF", "note": "[GeF(OH)₅]²⁻ + HF ⇌ [GeF₂(OH)₄]²⁻ + H₂O.", "ωB97M-V": 10.9, "PBE0-D3(BJ)": 10.8, "r²SCAN-D4": 11.2, "LC-ωPBE-D3(BJ)": 11.2, "CCSD(T)": 10.4}, {"member": "glycinate, as C₂H₅NO₂", "note": "[Ge(C₂H₄NO₂)(OH)₅]²⁻ + C₂H₅NO₂ ⇌ [Ge(C₂H₄NO₂)₂(OH)₄]²⁻ + H₂O.", "ωB97M-V": 1.8, "PBE0-D3(BJ)": 2.3, "r²SCAN-D4": 1.1, "LC-ωPBE-D3(BJ)": 2.3}, {"member": "malonate, as C₃H₄O₄", "note": "[Ge(C₃H₂O₄)(OH)₄]²⁻ + C₃H₄O₄ ⇌ [Ge(C₃H₂O₄)₂(OH)₂]²⁻ + 2 H₂O. Its record lists a doubt.", "ωB97M-V": 9.8, "PBE0-D3(BJ)": 9.2, "r²SCAN-D4": 9.7, "LC-ωPBE-D3(BJ)": 10.4}, {"member": "oxalate, as C₂H₂O₄", "note": "[Ge(C₂O₄)(OH)₄]²⁻ + C₂H₂O₄ ⇌ [Ge(C₂O₄)₂(OH)₂]²⁻ + 2 H₂O.", "ωB97M-V": 17.0, "PBE0-D3(BJ)": 17.5, "r²SCAN-D4": 16.7, "LC-ωPBE-D3(BJ)": 18.1, "CCSD(T)": 17.8}, {"member": "peroxide, as H₂O₂", "note": "[Ge(HO₂)(OH)₅]²⁻ + H₂O₂ ⇌ [Ge(HO₂)₂(OH)₄]²⁻ + H₂O.", "ωB97M-V": 3.2, "PBE0-D3(BJ)": 3.5, "r²SCAN-D4": 4.4, "LC-ωPBE-D3(BJ)": 3.1, "CCSD(T)": 3.8}, {"member": "phosphate, as H₃PO₄", "note": "[Ge(HPO₄)(OH)₄]²⁻ + H₃PO₄ ⇌ [Ge(HPO₄)(H₂PO₄)(OH)₃(H₂O)]²⁻.", "ωB97M-V": 6.8, "PBE0-D3(BJ)": 7.6, "r²SCAN-D4": 8.6, "LC-ωPBE-D3(BJ)": 7.1}, {"member": "silicate, as H₄SiO₄", "note": "[Ge(H₂SiO₄)(OH)₄]²⁻ + H₄SiO₄ ⇌ [Ge(H₃SiO₄)₂(OH)₄]²⁻.", "ωB97M-V": 4.6, "PBE0-D3(BJ)": 4.3, "r²SCAN-D4": 5.7, "LC-ωPBE-D3(BJ)": 4.0}], "agreement": {"margin": 0.5, "all methods": {"on_each_member's_sign": {"agree": 9, "disagree": 0}, "on_each_pair's_order": {"agree": 33, "disagree": 0, "too_close_to_tell": 3}}, "PBE0-D3(BJ) against ωB97M-V": {"on_each_member's_sign": {"agree": 9, "disagree": 0}, "on_each_pair's_order": {"agree": 34, "disagree": 0, "too_close_to_tell": 2}, "mean_difference": 0.233, "mean_absolute_difference_as_percent_of_the_mean_size": 6.0, "mean_absolute_difference_in_changes_between_members_as_percent_of_their_mean_size": 9.7}, "r²SCAN-D4 against ωB97M-V": {"on_each_member's_sign": {"agree": 9, "disagree": 0}, "on_each_pair's_order": {"agree": 34, "disagree": 0, "too_close_to_tell": 2}, "mean_difference": 0.456, "mean_absolute_difference_as_percent_of_the_mean_size": 9.2, "mean_absolute_difference_in_changes_between_members_as_percent_of_their_mean_size": 16.6}, "LC-ωPBE-D3(BJ) against ωB97M-V": {"on_each_member's_sign": {"agree": 9, "disagree": 0}, "on_each_pair's_order": {"agree": 34, "disagree": 0, "too_close_to_tell": 2}, "mean_difference": 0.333, "mean_absolute_difference_as_percent_of_the_mean_size": 6.4, "mean_absolute_difference_in_changes_between_members_as_percent_of_their_mean_size": 10.4}, "CCSD(T) against ωB97M-V": {"on_each_member's_sign": {"agree": 4, "disagree": 0}, "on_each_pair's_order": {"agree": 5, "disagree": 0, "too_close_to_tell": 1}, "mean_difference": 0.275, "mean_absolute_difference_as_percent_of_the_mean_size": 6.0, "mean_absolute_difference_in_changes_between_members_as_percent_of_their_mean_size": 8.9}}}, {"quantity": "the product's shortest bond from the centre to that ligand, in Å", "methods_and_checks": ["B3LYP-D4 in C-PCM water, with no outer waters. Each species' form was chosen by ωB97M-V, allowing for outer waters, and so needn't be its lowest without them, or in another method."], "members": [{"member": "acetate, as C₂H₄O₂", "note": "In [Ge(C₂H₃O₂)₂(OH)₄]²⁻.", "B3LYP-D4": 2.095}, {"member": "catecholate, as C₆H₆O₂", "note": "In [Ge(C₆H₄O₂)₂(OH)₂]²⁻.", "B3LYP-D4": 1.931}, {"member": "fluoride, as HF", "note": "In [GeF₂(OH)₄]²⁻.", "B3LYP-D4": 1.88}, {"member": "glycinate, as C₂H₅NO₂", "note": "In [Ge(C₂H₄NO₂)₂(OH)₄]²⁻.", "B3LYP-D4": 2.072}, {"member": "malonate, as C₃H₄O₄", "note": "In [Ge(C₃H₂O₄)₂(OH)₂]²⁻.", "B3LYP-D4": 1.941}, {"member": "oxalate, as C₂H₂O₄", "note": "In [Ge(C₂O₄)₂(OH)₂]²⁻.", "B3LYP-D4": 1.949}, {"member": "peroxide, as H₂O₂", "note": "In [Ge(HO₂)₂(OH)₄]²⁻.", "B3LYP-D4": 1.988}, {"member": "phosphate, as H₃PO₄", "note": "In [Ge(HPO₄)(H₂PO₄)(OH)₃(H₂O)]²⁻.", "B3LYP-D4": 1.918}, {"member": "silicate, as H₄SiO₄", "note": "In [Ge(H₃SiO₄)₂(OH)₄]²⁻.", "B3LYP-D4": 1.922}]}]}